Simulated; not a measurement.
{"reaction": "Sn(NEt2)2 → SnH(NEt2) + EtN=CHMe", "what": "β-Hydride elimination from NEt2 in bis(diethylamido)tin, in the gas", "ligands": {"NEt2": "diethylamido"}, "about": "Each species is calculated as one uncharged molecule in vacuum, in its lowest form found, whatever its form in a real solid, liquid or vapour. Molecules are chosen to fill series, and some have never been made.", "series": ["β-Hydride elimination from NEt2 in M(NEt2)2, in the gas", "β-Hydride elimination from X in SnX2, in the gas"], "method": {"program": "The DFT code, in Gaussian basis sets, with all electrons and scalar relativity (X2C).", "structures": "Shapes, conformers and spins were searched with the learned potential OrbMol-v2. The lowest few of each spin were then relaxed in PBE0-D3(BJ), which also gave the harmonic vibrations. That used x2c-TZVPPall on C and H, and the energies' basis on other atoms.", "energies": "Single points on those structures, each with a search for lower electronic states, in x2c-TZVPPall (quadruple zeta from K on) with added diffuse functions, and with no counterpoise correction. Open shells are unrestricted, and so is a singlet where that lowers it. Each species has the spin that is lowest in ωB97M-V, which is the main method. ωB97M(2) is a double hybrid.", "CCSD(T)": "On restricted Hartree–Fock orbitals, in x2c-TZVPPall, plus MP2's change on going to x2c-QZVPPall with added diffuse functions. Hf to Hg instead have cc-pwCVTZ-PP and cc-pwCVQZ-PP, with core potentials. The valence is correlated, with any shells just under it, and the rest is frozen. It isn't extrapolated to a complete basis.", "thermal_terms": "An ideal gas at 1 bar, of rigid rotors with PBE0-D3(BJ)'s unscaled harmonic vibrations. The entropy of modes under about 100 cm⁻¹ is damped by Grimme's formula. Only one conformer counts, so entropies and free energies of floppy molecules are rough. All the methods share these terms, and the spin–orbit shift.", "charges_and_bond_orders": "Intrinsic charges and spin populations come from the DFT code's own form of intrinsic atomic orbitals, and bond orders are Wiberg–Mayer indices in similar orbitals.", "spin_orbit_coupling": "Its shift is that of self-consistent two-component PBE0, in a triple-zeta basis with spin–orbit core potentials on heavy atoms. A light degenerate radical has its first-order lowering instead, and a free F, Cl or Br atom has its hydride's shift plus that lowering (an atom's from the DFT code's built-in PBE atom)."}, "check_against_measurements": "This kind of step is unchecked, as the check had no such case. On 16 measured enthalpies of reductive elimination (of H2, CH4, SiH4 or a halogen, mostly from groups 13 and 14), ωB97M-V is off by a mean of 11 kJ/mol (3.7%), and passes the marks that were set beforehand.", "check_of_the_search": "Of 139 random reactions that were searched again, with 2.5 times the effort and other random starts, 0 of 263 species and 2 of 32 saddles came out over 4 kJ/mol lower. The largest fall in a barrier was 41 kJ/mol (13%). The reaction enthalpies moved by a mean of 0.1 kJ/mol (0.04%). That leaves out 1 whose repeat hadn't ended.", "products_less_reactants": {"enthalpy_at_298_K_kJ_per_mol": {"ωB97M-V": 100.5, "PBE0-D3(BJ)": 107.4, "r²SCAN-D4": 104.6, "ωB97M(2)": 105.1, "CCSD(T)": 103.4}, "agreement": "The 5 values agree on its sign. They span 7 kJ/mol, or 7% of ωB97M-V's.", "its_parts_kJ_per_mol": {"ωB97M-V electronic energy": 120.7, "spin–orbit shift": -0.4, "PBE0-D3(BJ) zero-point energy": -20.5, "heating to 298 K": 0.7}, "PBE0-D3(BJ)_entropy_at_298_K_J_per_mol_K": 196, "ωB97M-V_Gibbs_energy_at_1_bar_kJ_per_mol": {"298 K": 42, "500 K": -1, "700 K": -43}, "D3(BJ)_dispersion's_part_of_PBE0's_value_kJ_per_mol": 20.3}, "barrier": {"path": "One step, in the reactant's spin, in which a hydrogen moves from the ligand's β carbon to the centre, through a four-membered ring. No other mechanism was searched, and one may be faster.", "search": "It's the lowest found in 48 tries with the learned potential OrbMol-v2, refined in PBE0-D3(BJ). Only the potential's own saddle, which lies close by, was followed downhill to both sides.", "check_against_measurements": "This reaction counts as unchecked, as the check had too few cases like it. A check on 9 measured activation energies (of β-hydride elimination from alkyls of B, Al and Ga, and of the decay of SiH4, Si2H6 and GeH4) missed its marks, as only 5 gave a saddle in PBE0. With ωB97M-V added for such saddles, 9 of the same cases give one, and ωB97M-V is off by a mean of 10 kJ/mol (6.3%), and most on Si2H6, whose saddle lies under its products. Its changes between like molecules are 83% off, and too few are clear for a verdict.", "from_the_separate_reactants_to_the_saddle_without_tunnelling": {"enthalpy_at_298_K_kJ_per_mol": {"ωB97M-V": 116.8, "PBE0-D3(BJ)": 115.2, "r²SCAN-D4": 106.0, "ωB97M(2)": 122.5, "CCSD(T)": 121.5}, "agreement": "The 5 values agree on its sign. They span 17 kJ/mol, or 14% of ωB97M-V's.", "its_parts_kJ_per_mol": {"ωB97M-V electronic energy": 136.2, "spin–orbit shift": 0.1, "PBE0-D3(BJ) zero-point energy": -18.9, "heating to 298 K": -0.6}, "PBE0-D3(BJ)_entropy_at_298_K_J_per_mol_K": -7, "ωB97M-V_Gibbs_energy_at_1_bar_kJ_per_mol": {"298 K": 119, "500 K": 119, "700 K": 119}, "D3(BJ)_dispersion's_part_of_PBE0's_value_kJ_per_mol": -0.8}, "saddle_in_PBE0-D3(BJ)": {"imaginary_wavenumber_cm⁻¹": 708, "breaking": [{"bond": "C–H", "length_Å": 1.722, "order": 0.26}, {"bond": "Sn–N", "length_Å": 2.293, "order": 0.51}], "forming": [{"bond": "Sn–H", "length_Å": 1.897, "order": 0.58}], "moving_hydrogen's_intrinsic_charge_e": -0.15, "centre's_intrinsic_charge_e": 0.6, "atoms_Å": "Sn 0.000 0.000 0.000; C -1.642 1.091 -3.276; C -0.460 0.615 -2.491; N 0.344 1.403 -1.781; C -0.108 2.760 -1.515; C 0.910 3.502 -0.679; H -2.299 1.730 -2.690; H -1.285 1.674 -4.132; H -2.216 0.247 -3.654; H -1.311 -0.331 -1.331; H 0.011 -0.296 -2.855; H -0.248 3.283 -2.469; H -1.087 2.780 -1.012; H 1.033 3.024 0.296; H 1.881 3.510 -1.175; H 0.597 4.534 -0.510; C 3.263 -0.024 -0.388; C 2.561 -1.070 -1.229; N 1.297 -1.480 -0.663; C 0.766 -2.676 -1.269; C -0.323 -3.324 -0.436; H 4.243 0.212 -0.807; H 3.400 -0.379 0.635; H 2.697 0.911 -0.363; H 2.457 -0.682 -2.258; H 3.208 -1.956 -1.306; H 1.588 -3.397 -1.391; H 0.376 -2.503 -2.291; H -1.198 -2.675 -0.340; H 0.048 -3.551 0.566; H -0.664 -4.253 -0.898"}}, "rates": {"method": "Transition-state theory for this one path, with no tunnelling or recrossing. It's capped where the step or its reverse would outrun the collisions of hard spheres 5 Å across. It's the forward rate alone, in the high-pressure limit, so a small molecule at a reactor's pressure can be far slower, and a surface far faster. The rates aren't checked against measurements, and an error of 10 kJ/mol changes one 8-fold at 300 °C. The methods share their entropies, whose error can be tenfold too, and isn't in the spread.", "200 °C": {"log10_of_the_rate_per_s": {"ωB97M-V": -0.2, "PBE0-D3(BJ)": 0.0, "r²SCAN-D4": 1.0, "ωB97M(2)": -0.8, "CCSD(T)": -0.7}, "spread_across_methods_in_powers_of_ten": 1.8, "in_ωB97M-V": {"set_by": "the saddle", "ΔH_kJ_per_mol": 117, "log10_of_the_prefactor_of_exp(−ΔH/RT)_per_s": 12.7}}, "300 °C": {"log10_of_the_rate_per_s": {"ωB97M-V": 2.2, "PBE0-D3(BJ)": 2.3, "r²SCAN-D4": 3.2, "ωB97M(2)": 1.7, "CCSD(T)": 1.8}, "spread_across_methods_in_powers_of_ten": 1.5, "in_ωB97M-V": {"set_by": "the saddle", "ΔH_kJ_per_mol": 117, "log10_of_the_prefactor_of_exp(−ΔH/RT)_per_s": 12.8}}, "400 °C": {"log10_of_the_rate_per_s": {"ωB97M-V": 3.9, "PBE0-D3(BJ)": 4.0, "r²SCAN-D4": 4.7, "ωB97M(2)": 3.4, "CCSD(T)": 3.5}, "spread_across_methods_in_powers_of_ten": 1.3, "in_ωB97M-V": {"set_by": "the saddle", "ΔH_kJ_per_mol": 117, "log10_of_the_prefactor_of_exp(−ΔH/RT)_per_s": 12.9}}}, "species": [{"species": "Sn(NEt2)2", "name": "bis(diethylamido)tin", "formula": "C8H20N2Sn", "spin": "singlet", "spins_tried": ["singlet", "triplet"], "starts_relaxed": {"by the learned potential": 58, "by DFT, until clearly higher": 4}, "in_PBE0-D3(BJ)": {"bonds_to_the_centre": [{"ligand": "NEt2", "count": 2, "distances_Å": {"Sn–N": 2.047}, "bond_order": 0.98, "relaxed_force_constant_N_per_m": 264, "ligand's_intrinsic_charge_e": -0.33}], "angles_degrees": {"N–Sn–N": [101]}, "centre's_charge_e": {"intrinsic": 0.65, "Bader": 1.08}, "dipole_moment_D": 0.52, "highest_filled_level_eV": -5.64, "orbital_gap_eV": 4.21, "zero_point_energy_kJ_per_mol": 727.8, "entropy_at_298_K_J_per_mol_K": 529, "strongest_harmonic_infrared_bands_[cm⁻¹,km/mol]": [[1040, 126], [1233, 96], [2995, 106], [3045, 121], [3122, 220]], "atoms_Å": "Sn 0.000 0.000 0.000; C -4.195 -0.379 0.348; C -2.997 -0.823 -0.482; N -1.951 0.169 -0.597; C -2.355 1.448 -1.142; C -2.757 1.399 -2.609; H -3.874 -0.042 1.336; H -4.750 0.433 -0.124; H -4.887 -1.214 0.477; H -2.568 -1.707 -0.010; H -3.355 -1.147 -1.470; H -3.178 1.882 -0.560; H -1.516 2.146 -1.033; H -1.939 1.010 -3.219; H -3.626 0.757 -2.765; H -3.015 2.397 -2.972; C -1.136 -4.101 -0.187; C -0.461 -2.966 -0.944; N 0.255 -2.028 -0.108; C 1.391 -2.576 0.607; C 2.472 -3.188 -0.273; H -1.702 -4.735 -0.873; H -1.821 -3.715 0.570; H -0.406 -4.736 0.320; H 0.214 -3.400 -1.694; H -1.209 -2.412 -1.514; H 1.066 -3.323 1.345; H 1.840 -1.767 1.196; H 2.818 -2.465 -1.016; H 2.116 -4.073 -0.804; H 3.325 -3.493 0.335"}}, {"species": "SnH(NEt2)", "name": "(diethylamido)hydridotin", "formula": "C4H11NSn", "spin": "singlet", "spins_tried": ["singlet", "triplet"], "starts_relaxed": {"by the learned potential": 38, "by DFT, until clearly higher": 6}, "in_PBE0-D3(BJ)": {"bonds_to_the_centre": [{"ligand": "H", "count": 1, "distances_Å": {"Sn–H": 1.783}, "bond_order": 0.95, "relaxed_force_constant_N_per_m": 166, "ligand's_intrinsic_charge_e": -0.19}, {"ligand": "NEt2", "count": 1, "distances_Å": {"Sn–N": 2.025}, "bond_order": 1.15, "relaxed_force_constant_N_per_m": 299, "ligand's_intrinsic_charge_e": -0.24}], "angles_degrees": {"H–Sn–N": [92]}, "centre's_charge_e": {"intrinsic": 0.43, "Bader": 0.92}, "dipole_moment_D": 1.15, "highest_filled_level_eV": -6.35, "orbital_gap_eV": 4.39, "zero_point_energy_kJ_per_mol": 379.3, "entropy_at_298_K_J_per_mol_K": 395, "strongest_harmonic_infrared_bands_[cm⁻¹,km/mol]": [[1212, 59], [1683, 448], [3012, 88], [3047, 57], [3124, 81]], "atoms_Å": "Sn 0.000 0.000 0.000; H -1.553 -0.470 0.741; C 0.129 -0.385 -3.959; C 0.590 -1.152 -2.728; N -0.365 -1.136 -1.636; C -1.517 -1.998 -1.826; C -1.219 -3.469 -1.573; H -0.800 -0.789 -4.365; H 0.884 -0.436 -4.746; H -0.040 0.665 -3.711; H 0.824 -2.186 -3.011; H 1.530 -0.717 -2.374; H -2.305 -1.672 -1.146; H -1.911 -1.878 -2.843; H -2.109 -4.077 -1.752; H -0.905 -3.618 -0.538; H -0.427 -3.841 -2.225"}}, {"species": "EtN=CHMe", "name": "N-ethylethanimine", "formula": "C4H9N", "smiles": "CC=NCC", "spin": "singlet"}], "run_times": ["search over shapes, conformers and spins, with the learned potential OrbMol-v2, 3 runs (14 to 31 atoms): 39 to 458 s each on 4 vCPUs (AMD EPYC).", "PBE0-D3(BJ) relaxations and vibrations, in the DFT code (31 atoms): 420 s on 16 vCPUs (AMD EPYC).", "single points in four functionals, with PBE0's charges and bond orders, in the DFT code, 2 runs (31 atoms): 171 to 183 s each on 16 vCPUs (AMD EPYC).", "PBE0-D3(BJ) relaxations and vibrations, in the DFT code (17 atoms): 544 s on 8 vCPUs (AMD EPYC).", "single points in four functionals, with PBE0's charges and bond orders, in the DFT code (17 atoms): 200 s on 8 vCPUs (AMD EPYC).", "PBE0-D3(BJ) relaxations and vibrations, in the DFT code (14 atoms): 23 s on 4 vCPUs (AMD EPYC).", "single points in four functionals, with PBE0's charges and bond orders, in the DFT code (14 atoms): 47 s on 4 vCPUs (AMD EPYC).", "PBE0 single points without and with spin–orbit coupling, in the DFT code, 2 runs (31 atoms): 33 to 34 s each on 8 vCPUs (AMD EPYC).", "CCSD(T) in a triple-zeta basis, and MP2 in a quadruple-zeta one, in the DFT code, 2 runs (31 atoms): 63 to 64 s each on one H100.", "PBE0 single points without and with spin–orbit coupling, in the DFT code, 2 runs (14 to 17 atoms): 5 to 21 s each on 4 vCPUs (AMD EPYC).", "CCSD(T) in a triple-zeta basis, and MP2 in a quadruple-zeta one, in the DFT code, 2 runs (14 to 17 atoms): 19 to 202 s each on 16 vCPUs (AMD EPYC).", "search for the saddle point, with the learned potential OrbMol-v2 (31 atoms): 935 s on 4 vCPUs (AMD EPYC).", "PBE0-D3(BJ) saddle search and vibrations, in the DFT code (31 atoms): 247 s on 16 vCPUs (AMD EPYC)."]}